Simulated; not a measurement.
{"formula": "ZnV2O6", "space_group": "C2/m", "property": "point defect", "of": {"defect": "Si on V's site"}, "method": {"name": "r²SCAN supercell at one k-point, searched from several starting structures in PBEsol, relaxed in VASP, given its energies by single points in our DFT code, corrected for its size, and set against HSE06's band edges, with VASP's changes of energy in a larger supercell of 144 atoms", "program": "VASP 6.6.1 for the supercells' structures, with our DFT code for their energies, our DFT code for the band edges and the permittivity, and pydefect 0.10.1 for the correction", "known_error": "Twenty-four acceptors' levels were 0.26 eV from measured ones on average, and mostly too deep; formation energies were 0.5 eV off for Schottky and Frenkel pairs, nearly all in halides, and a like calculation of neutral oxygen vacancies was 0.8 eV off; those tests had no larger supercell, with which 21 acceptors' error fell from 0.22 to 0.16 eV. All those tests but the oxygen vacancies' had VASP's energies for the supercells, and not our DFT code's. The cells weren't relaxed again in our DFT code, which would usually change the energies only slightly. A capture's relaxation and emission peak are more sensitive to that."}, "notes": ["Charges from +3 to −1 were calculated, in a supercell of 72 atoms whose images lie 9.6 Å apart. There, at one mean-value k-point, away from Γ, VASP relaxed 22 defect structures with PBEsol, and then, with r²SCAN, the best at each charge that the defect held. A relaxation stops, often at its first step in the second functional, once it is predicted to gain under 4 meV more in the first or 8 meV in the second, and that gain is counted. One that runs out of steps may have up to 50 meV left. The size correction (after Kumagai and Oba) uses a static permittivity of 10 to 27 by axis.", "O₂ is taken as no richer than at 1000 K and 1 bar, and all else is at 0 K.", "Its structure at a charge of +1 isn't described here, and may differ by bonds that are broken or made. Only the nearest neighbours are listed, so longer bonds may be left out. In such a compound of V, HSE06's gap may be too wide as well as too narrow, and the levels' depths err with it. The edges' error also passes into the formation energies of charged states, and of those with a shallow or localised carrier.", "The remaining notes are on the crystal's structure and ground state.", "A measured crystal that otherwise matches it is reported with a distortion to a lower symmetry, which the calculated one lacks.", "In our tests on thirteen oxides of pentavalent V, the gap in r²SCAN was from 13% narrower than the measured one to 30% wider, and more often wider."], "caution": "Some of these results are doubtful; see the notes after them.", "values": {"host_band_gap_eV": 3.81, "stable_charges": null, "transition_levels": [{"charges": "+2/+1", "above_valence_band_eV": null, "below_conduction_band_eV": null}, {"charges": "+1/0", "above_valence_band_eV": null, "below_conduction_band_eV": null}, {"charges": "0/-1", "above_valence_band_eV": 1.29, "below_conduction_band_eV": 2.52}], "formation_energy_with_fermi_level_at_valence_band_top_eV": {"+2": 0.36, "+1": null, "0": 2.63, "-1": 3.92}, "formation_energy_with_fermi_level_in_mid_gap_eV": 2.02, "growth_for_these_energies": {"favours_the_defect": "most", "chemical_potentials_from_elements_at_0_K_eV": {"Si": -6.86, "V": -5.92}, "in_equilibrium_with": ["the phases into which the crystal would decompose, in its place", "O₂ gas at 1000 K and 1 bar", "solid Zn₂V₂O₇ from the Materials Project", "solid SiO₂ from the Materials Project"]}, "unpaired_electrons": {"+2": 1, "+1": 0, "0": 1, "-1": 0}, "capture_of_a_carrier": {"charge_before": 0, "captures": "electron", "zero_phonon_line_eV": 2.52, "relaxation_energy_eV": null, "mean_phonon_energy_meV": null, "huang_rhys_factor": null, "classical_barrier_to_nonradiative_capture_eV": null, "emission_peak_if_radiative_eV": null, "emission_width_at_300_K_eV": null}}, "structure": {"cell": {"a": 9.265, "b": 3.478, "c": 6.632, "beta": 110.34}, "sites": [["Zn", "2a", 0, 0, 0], ["V", "4i", 0.1958, 0, 0.6607], ["O", "4i", 0.0379, 0, 0.7276], ["O", "4i", 0.3059, 0, 0.4325], ["O", "4i", 0.3458, 0, 0.8888]], "relaxed_in": "r²SCAN", "starting_structure": "a calculated one from the Materials Project"}, "ground_state": {"method": "r²SCAN", "program": "our DFT code", "energy_above_hull_meV_per_atom": 4, "magnetic_order": "none"}, "notes_on_the_results": {"notes": ["Aligned by the mean electrostatic potential, HSE06's valence-band top lies 0.71 eV below r²SCAN's, and its conduction-band bottom 0.53 eV above r²SCAN's, whose gap is 2.58 eV with the supercell's settings. Unless it is said below, a deep level stays put while those edges move, so its depth changes by that edge's shift.", "The formation energies and levels are from single points in our DFT code with r²SCAN, at the same k-point, on the structures that VASP relaxed: the perfect cell's and the defect's at charges of +3, +2, +1, 0 and −1. The elements' energies are our DFT code's too, as the chemical potentials are. The structures, the spins, the orbitals that decide which states count, the changes in the larger supercell and the relaxation that follows a capture are VASP's. So are r²SCAN's own gap and band edges above, and the energy by which the perfect crystal traps a carrier, which therefore compares only roughly with the energies here.", "With r²SCAN, VASP also relaxed the states that are stable or nearly so in a larger supercell, of 144 atoms whose images lie 12.6 Å apart, and corrected them likewise. That changed their energies by −0.02 eV at +2, +0.01 eV at +1, 0.00 eV at 0 and 0.00 eV at −1. The results include those changes, while the structures, the relaxation that follows a capture and any other state's energy are the first cell's. Counting from the valence-band top, the first cell alone gave (+2/0) at 1.13 eV; (0/−1) at 1.29 eV. Not all of that is settled.", "At a charge of −1, it has 5 O at 1.64 to 1.88 Å, where V had 4 O at 1.66 to 1.84 Å. At a charge of 0, with one unpaired electron and 72% of the atoms' spin on one O, it has 5 O at 1.62 to 1.78 Å, where V had 4 O at 1.66 to 1.84 Å. At a charge of +2, with one unpaired electron and 87% of the atoms' spin on two O, it has 6 O at 1.71 to 1.89 Å, where V had 4 O at 1.66 to 1.84 Å, and lies 0.8 Å off the site, and one O atom has moved 0.8 Å towards the defect's site.", "These energies put the crystal 5 meV per atom above its competing phases of other formulas, which is within the functional's error, so it is taken as level with them, which narrows the chemical potentials' range or fixes them.", "At a charge of 0 the defect can capture an electron from the conduction-band bottom, which frees 2.52 eV. The energy that the atoms then give to phonons is too sensitive to the small forces that were left on the initial structure, so it isn't given, and nor is what follows from it. Any error in HSE06's gap passes into these energies. The electron is taken from its band's edge, though by this method it first traps itself in this crystal, by 0.42 eV, which would lower the zero-phonon line by as much.", "The closed shell at a charge of +1 came out unstable beside a stable open one, from whose structure it wasn't started. So a lower form or spin of it may have been missed, and its energy and levels aren't settled.", "These numbers aren't settled, and are only for information. The charges that came out stable are +2, 0 and −1. With the Fermi level at the valence-band top, the formation energy came out at 1.62 eV at a charge of +1. Counted from the valence-band top, the runs put the level (+2/0) at 1.14 eV.", "With the Fermi level at the valence-band top, the formation energy is 1.85 eV at a charge of +3. By these runs that charge is never stable, and in a larger cell the defect may not keep it."]}, "run_times": {"this_property": ["Our DFT code, r²SCAN single point, 7 runs: from 6 s (9 atoms, 108 k-points) to 44 s (72 atoms, 1 k-point, spin-polarised) on 4 vCPUs, summing to 2.8 min.", "Our DFT code, HSE06 single point with band energies (9 atoms, 108 k-points, bands at 6 k-points): 59 s on 16 vCPUs (AMD EPYC).", "Our DFT code, r²SCAN single point with band energies (9 atoms, 240 k-points, bands at 4 k-points): 9 s on 4 vCPUs (AMD EPYC).", "Our DFT code, r²SCAN DFPT Γ-point phonons, permittivity and Born charges with their ground state (9 atoms, 144 k-points, further k-points of its own for the field's response): 16 s on 16 vCPUs (AMD EPYC).", "pydefect, finite-size charge corrections, 28 runs: 2 to 5 s each on 4 vCPUs, summing to 61 s.", "Its runs, timed or not, include those on the perfect crystal, and any on an element, but not those behind its hull of competing phases."]}}